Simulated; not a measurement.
{"formula": "Ba2Tb2Mn4O11", "space_group": "Ibam", "property": "electric field gradients and quadrupole couplings", "method": {"name": "r²SCAN+U (U = 1.7 eV on Mn)", "program": "our DFT code", "known_error": "In our tests on 74 crystals, none a known magnet or with a U, 83 quadrupole couplings lay typically 10% from the measured ones, but small ones can be far off, and in four salts with nearly degenerate d orbitals Fe's Mössbauer splittings were mostly 1.6 to 3 times too large."}, "notes": ["The gradients are for atoms at rest. Vzz is the tensor's principal value of largest size. A coupling is the size of eQVzz/h, for the isotope's tabulated quadrupole moment Q (Stone, IAEA, INDC(NDS)-0833, 2021). A site's number counts its element's sites in the structure's order.", "The gradients are those of the magnetic state, whose order, uneven filling of the orbitals or slight distortion can give a site a gradient or an asymmetry that the structure's symmetry forbids. Where it makes a site's atoms differ, the largest is given. An NQR line leaves out the hyperfine field of that order, which would split it.", "Any hyperfine field from the 4f moments of Tb is left out.", "The remaining notes are on the crystal's structure and ground state.", "Tb is calculated as trivalent, with its 4f electrons held in the core, so their moment and levels are left out. Its PAW file is pslibrary's, regenerated with an added f projector that was set by agreement with VASP.", "Tb's filled 4f level can really lie above the anions' bands, and narrow the gap greatly.", "In our tests on oxides, the gap in r²SCAN with a U missed measured ones by 0.5 eV on average, and was about as often too wide as too narrow.", "r²SCAN+U can choose the wrong magnetic order, or give one to a crystal that really has none."], "caution": "Some of these results are doubtful; see the notes after them.", "structure": {"cell": {"a": 8.189, "b": 15.297, "c": 7.551}, "sites": [["Ba", "8j", 0.2482, 0.2481, 0], ["Tb", "8j", 0.2243, 0.9948, 0], ["Mn", "8g", 0, 0.1248, 0.25], ["Mn", "8g", 0, 0.3881, 0.25], ["O", "4a", 0, 0, 0.25], ["O", "8g", 0, 0.2481, 0.25], ["O", "8j", 0.0276, 0.8837, 0], ["O", "8j", 0.0432, 0.4062, 0], ["O", "16k", 0.2294, 0.4007, 0.2825]], "relaxed_in": "r²SCAN+U (U = 1.7 eV on Mn)", "starting_structure": "a calculated one from the Materials Project"}, "values": {"sites": {"Ba": {"Vzz_1e21_V_per_m2": -6.36, "asymmetry": 0.07, "isotope": "137Ba", "quadrupole_coupling_size_MHz": 36.3, "highest_NQR_line_MHz": 18.2}, "Tb": {"Vzz_1e21_V_per_m2": null}, "Mn1": {"Vzz_1e21_V_per_m2": 0.91, "asymmetry": 0.0, "Vzz_axis": "at 90° to its shortest bond (to O)", "isotope": "55Mn", "quadrupole_coupling_size_MHz": 7.29, "highest_NQR_line_MHz": 2.19}, "Mn2": {"Vzz_1e21_V_per_m2": -2.9, "asymmetry": 0.89, "Vzz_axis": "along a (towards a neighbouring O)", "isotope": "55Mn", "quadrupole_coupling_size_MHz": 23.1, "highest_NQR_line_MHz": 6.23}, "O1": {"Vzz_1e21_V_per_m2": 6.06, "asymmetry": 0.02, "isotope": "17O", "quadrupole_coupling_size_MHz": 3.75, "highest_NQR_line_MHz": 1.12}, "O2": {"Vzz_1e21_V_per_m2": 8.06, "asymmetry": 0.27, "isotope": "17O", "quadrupole_coupling_size_MHz": 4.99, "highest_NQR_line_MHz": 1.48}, "O3": {"Vzz_1e21_V_per_m2": 6.42, "asymmetry": 0.5, "isotope": "17O", "quadrupole_coupling_size_MHz": 3.97, "highest_NQR_line_MHz": 1.14}, "O4": {"Vzz_1e21_V_per_m2": 6.9, "asymmetry": 0.41, "isotope": "17O", "quadrupole_coupling_size_MHz": 4.27, "highest_NQR_line_MHz": 1.24}, "O5": {"Vzz_1e21_V_per_m2": 5.55, "asymmetry": 0.33, "isotope": "17O", "quadrupole_coupling_size_MHz": 3.44, "highest_NQR_line_MHz": 1.01}}}, "ground_state": {"method": "r²SCAN+U", "program": "our DFT code", "energy_above_hull_meV_per_atom": 3, "magnetic_order_without_4f_moments": "antiferromagnetic"}, "notes_on_the_results": {"notes": ["In 10²¹ V/m², Vzz comes out as +11.3 (asymmetry 0.69) at Tb. That isn't given as a value, since the 4f electrons are frozen as a round shell, which leaves out their own gradient.", "By Löwdin's projections, Mn1's d orbitals hold 5.07 electrons, and dxy + dx²−y² − (dxz + dyz)/2 − dz² is −0.36, with z along the axis of Vzz; Mn2's d orbitals hold 5.08 electrons, and dxy + dx²−y² − (dxz + dyz)/2 − dz² is +0.18, with z along the axis of Vzz. These counts move charge from anions to cations, so they compare only between sites with like neighbours, and to about 0.03 electron. A positive imbalance makes Vzz more positive, but uneven p orbitals, which aren't counted, often outweigh it.", "Where the asymmetry is near 1, Vzz's sign and axis say little.", "The remaining notes are on the crystal's structure and ground state.", "The electrons with a U may settle in several states, and this is the lowest that a search found in this cell."]}, "run_times": {"this_property": ["Our DFT code, r²SCAN+U single point with electric field gradients (38 atoms, 96 k-points, spin-polarised): 77 s on 16 vCPUs (AMD EPYC).", "Our DFT code, r²SCAN+U single point (38 atoms, 96 k-points, spin-polarised): 97 s on 16 vCPUs (AMD EPYC).", "Together these used 46 vCPU-minutes."]}}